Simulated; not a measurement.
{"formula": "B4C", "space_group": "R-3m", "property": "relaxed structure and ground state", "method": {"name": "LDA", "program": "dft", "in_general": "The crystal is relaxed with density functional theory in a plane-wave PAW code, using LDA, the local density approximation, with spin. DFT starts from a learned potential's guess (PET-MAD or PET-OMat) where that lies near the starting structure, and from the starting structure too where the guess goes far. A few collinear magnetic orders are tried wherever a moment survives, and the relaxation keeps the starting symmetry unless such an order lowers it. All this is at 0 K, for perfectly ordered crystals, without zero-point energy, spin–orbit coupling, a Hubbard U or long-range dispersion forces.", "caveats": ["Its PAW files were made for PBE, and in tests two programs' LDA formation energies typically differed by 0.01 eV per atom, and by 0.02 in oxides.", "This is the ideal B₁₂(CCC) structure that was first published. Real boron carbide has mostly B₁₁C icosahedra and C–B–C chains, and a model of that is calculated apart."]}, "values": {"volume_Å3_per_atom": 7.16, "density_g_per_cm3": 2.56, "formation_energy_eV_per_atom": -0.033, "band_gap_eV": 1.46, "least_direct_gap_eV": 1.47, "magnetic_order": "none"}, "structure": {"cell": {"a": 5.575, "c": 11.966}, "sites": [["B", "18h", 0.1078, 0.8922, 0.3863], ["B", "18h", 0.1657, 0.8343, 0.1405], ["C", "3a", 0, 0, 0], ["C", "6c", 0, 0, 0.1104]], "relaxed_in": "LDA", "starting_structure": "a calculated one from the Materials Project", "before_relaxation": {"space_group": "R-3m", "cell": {"a": 5.634, "c": 12.077}, "sites": [["B", "18h", 0.108, 0.892, 0.3861], ["B", "18h", 0.1659, 0.8341, 0.1405], ["C", "3a", 0, 0, 0], ["C", "6c", 0, 0, 0.1099]]}}, "notes_on_the_results": {"notes": ["Relaxed B₄C: space group R-3m, 15 atoms in the primitive cell, 7.16 Å³ per atom, 2.56 g/cm³", "Neighbours: B1 has 6 B (1 at 1.70, 3 at 1.77 and 2 at 1.80 Å). B2 has 1 C at 1.64 Å and 5 B (2 at 1.73 and 3 at 1.77 Å). C1 has 2 C at 1.32 Å (180° apart). C2 has 1 C at 1.32 Å and 3 B at 1.64 Å.", "Formation energy: −0.033 eV per atom, from α-rhombohedral B (space group R-3m) and graphite (space group P6_3/mmc).", "Magnetism: no moments survive from a start with parallel spins.", "Band gap (LDA): 1.46 eV, indirect, from a point near k = (0.38, 0, 0.34) to a point near k = (0.54, 0, 0.25). At their nearest, the two edges' k-points lie 0.22 Å⁻¹ apart. The least direct gap is 1.47 eV, at the zone-boundary point k = (0.5, 0, 0.5). Here k is in the reciprocal axes of the conventional cell."]}, "run_times": {"this_calculation": ["The learned potential PET-MAD, first guess at the structure, which DFT may not use (15 atoms): 11 s on 4 vCPUs (AMD EPYC).", "LDA single point, 2 runs (15 atoms): 3 s (80 k-points, spin-polarised) and 3 s (500 k-points) on 4 vCPUs (Intel Xeon).", "LDA relaxation (15 atoms, 80 k-points, 6 steps): 6 s on 4 vCPUs (Intel Xeon).", "LDA single point with band energies, 4 runs (15 atoms, 80 k-points): from 2 s (bands at 16 k-points) to 7 s (bands at 67 k-points) on 4 vCPUs (Intel Xeon), summing to 15 s.", "Together these used 2.5 vCPU-minutes."]}}